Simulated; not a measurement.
{"formula": "CuGaSe2", "space_group": "I-42d", "property": "relaxed structure and ground state", "method": {"name": "r²SCANh", "program": "dft", "in_general": "The crystal is relaxed with density functional theory in a plane-wave PAW code, using r²SCANh, a hybrid of r²SCAN with a tenth of exact exchange, with spin. DFT starts from a learned potential's guess (PET-MAD or PET-OMat) where that lies near the starting structure, and from the starting structure too where the guess goes far. A few collinear magnetic orders are tried wherever a moment survives, and the relaxation keeps the starting symmetry unless such an order lowers it. All this is at 0 K, for perfectly ordered crystals, without zero-point energy, spin–orbit coupling, a Hubbard U or long-range dispersion forces. Here r²SCAN relaxes each crystal first and searches its magnetic orders. r²SCANh then relaxes it again on a coarser k-mesh, and its energy is corrected to the usual mesh by the change that r²SCAN shows between the two. That leaves an error of about 2 meV per atom in an insulator, and up to 20 in a metal. Where both functionals give a crystal no moments and a gap of over 0.15 eV, and r²SCAN shows that the coarser mesh displaces its structure, that is corrected in the same way."}, "structure": {"cell": {"a": 5.608, "c": 11.066}, "sites": [["Cu", "4a", 0, 0, 0], ["Ga", "4b", 0, 0, 0.5], ["Se", "8d", 0.2491, 0.25, 0.125]], "relaxed_in": "r²SCANh", "starting_structure": "a measured one from the Crystallography Open Database", "before_relaxation": {"space_group": "I-42d", "cell": {"a": 5.619, "c": 11.026}, "sites": [["Cu", "4a", 0, 0, 0], ["Ga", "4b", 0, 0, 0.5], ["Se", "8d", 0.2506, 0.25, 0.125]]}}, "values": {"volume_Å3_per_atom": 21.75, "density_g_per_cm3": 5.56, "formation_energy_eV_per_atom": -0.632, "band_gap_eV": 1.27, "least_direct_gap_eV": 1.27, "magnetic_order": "none"}, "measured": ["Measured at 293 K: a = 5.619 Å and c = 11.026 Å (Souilah et al., Journal of Solid State Chemistry, 2010; COD 1563485). The relaxed volume is the same. In the measured cell, the relaxed fractional coordinates put every atom within 0.01 Å of its measured place."], "notes_on_the_results": {"notes": ["Relaxed CuGaSe₂: space group I-42d, 8 atoms in the primitive cell, 21.75 Å³ per atom, 5.56 g/cm³", "Neighbours: Cu has 4 Se at 2.41 Å [CuSe₄ tetrahedron]. Ga has 4 Se at 2.42 Å [GaSe₄ tetrahedron]. Se has 2 Cu at 2.41 Å and 2 Ga at 2.42 Å. The shortest Cu–Cu distance is 3.94 Å, Cu–Ga 3.94 Å and Ga–Ga 3.94 Å.", "Formation energy: −0.632 eV per atom, from fcc Cu (space group Fm-3m), α-Ga (space group Cmce) and trigonal Se (space group P3_121).", "Magnetism: no moments. No lower state with moments came from a search in r²SCAN, or from a start with high spins in r²SCANh.", "r²SCAN had relaxed the crystal to 21.81 Å³ per atom.", "Band gap (r²SCANh): 1.27 eV, direct, at Γ. On this structure r²SCAN's gap is 0.62 eV, and direct."]}, "run_times": {"this_calculation": ["r²SCAN single point, 5 runs (8 atoms): from 6 s (75 k-points) to 31 s (256 k-points) on 4 vCPUs (Intel Xeon), summing to 92 s.", "r²SCAN relaxation (8 atoms, 5×5×5 k-mesh, 4 steps): 29 s on 4 vCPUs (Intel Xeon).", "r²SCANh single point, 5 runs (8 atoms): from 36 s (5×5×5 k-mesh) to 4.7 min (75 k-points, spin-polarised) on 16 vCPUs (Intel Xeon), summing to 11 min.", "PBEsol+U single point (8 atoms, 16 k-points, spin-polarised): 13 s on 4 vCPUs (Intel Xeon).", "r²SCANh relaxation (8 atoms, 75 k-points, 4 steps): 2.4 min on 16 vCPUs (AMD EPYC).", "r²SCAN single point with band energies, 2 runs (8 atoms, 147 k-points): 9 s (bands at 3 k-points) and 27 s (bands at 90 k-points) on 4 vCPUs (Intel Xeon).", "Together these used 3.7 vCPU-hours."]}}